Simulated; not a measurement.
{"formula": "Ce6OsBr10", "space_group": "P-1", "property": "relaxed structure and formation energy", "method": {"name": "r²SCAN+U (U = 1 eV on Ce)", "program": "dft", "known_error": "On oxides and halides of Ce and uranium in our tests, it missed measured formation enthalpies by 0.04 eV per atom on average."}, "notes": ["The values with spin–orbit coupling rest on a further run, with no atom moved and the spins started along c. All the others leave it out.", "The hull is built from a list of measured and predicted phases of these elements, in the same method. Most of those were relaxed by a learned potential and then loosely by DFT, which in a few left the potential's cell as it was.", "The energies of the metals with a U, and of O₂, F₂ and Cl₂, each have a shift that is fitted to measured formation enthalpies.", "A label such as Ce1 counts that element's sites, in the structure's order.", "The formation energy is relative to Ce's fitted energy, hcp Os and solid Br₂.", "Our list of phases has no other structure of this formula, so none was compared.", "The electrons with a U may settle in several states, and this is the lowest that a search found in this cell. The moment on Ce is the spin alone, without the orbital moment, which opposes the spin and is usually larger.", "Its gap is called direct or indirect in the zone of the magnetic cell, which is twice as large as the crystal's primitive cell and folds its bands.", "The formation energy isn't corrected for spin–orbit coupling.", "In our tests on UO₂, CeO₂ and CeF₃, the gap in r²SCAN+U was about 1 to 3 eV too narrow (against the measured gaps in Chen and Kaltsoyannis, J. Phys. Chem. C 126, 11426, 2022; Lukens et al., Chemical Science, 2023; and Itoh et al., Journal of Luminescence, 2009).", "r²SCAN+U can choose the wrong magnetic order, or give one to a crystal that really has none."], "caution": "Some of these results are doubtful; see the notes after them.", "structure": {"cell": {"a": 7.762, "b": 9.519, "c": 9.509, "alpha": 109.54, "beta": 97.29, "gamma": 106.93}, "sites": [["Ce", "2i", 0.0257, 0.7007, 0.9025], ["Ce", "2i", 0.1272, 0.0485, 0.7581], ["Ce", "2i", 0.3812, 0.1519, 0.1994], ["Os", "1a", 0, 0, 0], ["Br", "2i", 0.0904, 0.3712, 0.8295], ["Br", "2i", 0.1925, 0.7348, 0.6392], ["Br", "2i", 0.2551, 0.0839, 0.4614], ["Br", "2i", 0.3648, 0.4701, 0.2826], ["Br", "2i", 0.45, 0.8251, 0.0782]], "relaxed_in": "r²SCAN+U (U = 1 eV on Ce)", "before_relaxation": {"source": "a guess, made by putting other elements into another crystal's structure, and relaxing or resizing it with learned potentials", "space_group": "P-1", "cell": {"a": 7.719, "b": 9.554, "c": 9.565, "alpha": 109.25, "beta": 96.93, "gamma": 106.5}, "sites": [["Ce", "2i", 0.0314, 0.7033, 0.9042], ["Ce", "2i", 0.1272, 0.0511, 0.7575], ["Ce", "2i", 0.3827, 0.1493, 0.1976], ["Os", "1a", 0, 0, 0], ["Br", "2i", 0.0976, 0.3759, 0.8329], ["Br", "2i", 0.1984, 0.7408, 0.6401], ["Br", "2i", 0.2516, 0.0874, 0.4618], ["Br", "2i", 0.3503, 0.462, 0.2881], ["Br", "2i", 0.4513, 0.823, 0.0805]]}}, "values": {"formation_energy_eV_per_atom": -1.912, "energy_above_hull_meV_per_atom": 0, "band_gap_eV": 0.43, "gap_is_direct": true, "least_direct_gap_eV": 0.43, "density_g_per_cm3": 4.95, "volume_Å3_per_atom": 36.09, "magnetic_order": "antiferromagnetic", "kind_of_order_is_decided_in_this_method": false, "net_moment_μB_per_formula_unit": 0.0, "band_gap_with_spin_orbit_eV": 0.42, "dimensions_of_bonding": 3, "is_polar": false, "nearest_neighbours_Å": {"Ce–Os": 2.74, "Ce–Br": 2.91}, "neighbours": {"Ce1": "1 Os at 2.76 Å, 5 Br at 2.97 to 3.18 Å and 3 Ce (1 at 3.87, 1 at 3.91 and 1 at 3.95 Å)", "Ce2": "1 Os at 2.74 Å, 5 Br at 3.02 to 3.20 Å and 4 Ce at 3.87 to 4.06 Å", "Ce3": "5 Br at 2.91 to 3.16 Å and 1 Os at 2.95 Å", "Os": "6 Ce (2 at 2.74, 2 at 2.76 and 2 at 2.95 Å) [octahedron]", "Br1, Br2 and Br3": "3 Ce at 2.98 to 3.20 Å", "Br4": "2 Ce at 2.91 and 2.97 Å (84° apart)", "Br5": "4 Ce at 3.13 to 3.17 Å"}, "lowest_mixture_of_other_formulas": [{"formula": "Ce2Br5", "space_group": "P2_1/m", "share_of_atoms": 0.412, "formation_energy_eV_per_atom": -2.192, "structure_is_from": "the Materials Project"}, {"formula": "Ce3OsBr3", "space_group": "I4_132", "share_of_atoms": 0.412, "formation_energy_eV_per_atom": -1.497, "structure_is_by_analogy": true}, {"formula": "CeBr2", "space_group": "P6_3/mmc", "share_of_atoms": 0.176, "formation_energy_eV_per_atom": -2.057, "structure_is_by_analogy": true}], "energy_above_that_mixture_meV_per_atom": -30}, "notes_on_the_results": {"notes": ["DFT reaches this structure both by itself and after a learned potential has taken the relaxation's first steps. No distortion of lower symmetry was looked for, except any that an order of spins or orbitals brings, so the crystal may be unstable against one.", "Through its 5 Br, Ce1 shares edges with 2 Ce, and corners with 6 Ce (Ce–Br–Ce 80 to 178°). Through its 5 Br, Ce2 shares edges with 2 Ce, and corners with 7 Ce (Ce–Br–Ce 80 to 178°). Through its 5 Br, Ce3 shares edges with 3 Ce, and corners with 5 Ce (Ce–Br–Ce 81 to 174°). That count leaves out Os.", "By learned potentials' estimate, a mixture with Ce₁₀Os₂Br₁₅ (structure by analogy, space group P-1), which is not calculated here, lies about 8 meV per atom below the lowest calculated mixture of competing phases. The estimate rests on a structure that a learned potential relaxed, and DFT didn't.", "The magnetic order is undecided, since the lowest states are too close to rank with confidence.", "The gap depends on the order: in r²SCAN+U and on the same k-points, another state, with a net moment of 8.0 μB per formula unit, has a gap that is 0.13 eV narrower.", "Occupations of the f shells' natural orbitals, out of 1 for each spin, with U = 1 eV on Ce: Ce1, majority 0.99, 0.04 × 2, 0.03, 0.01 × 3 and minority 0.03, 0.02 × 2, 0.01 × 2, 0.00 × 2; Ce2, majority 0.99, 0.04 × 2, 0.03, 0.01 × 3 and minority 0.02 × 3, 0.01 × 2, 0.00 × 2; Ce3, majority 1.00, 0.05, 0.04, 0.02, 0.01 × 2, 0.00 and minority 0.02, 0.01 × 4, 0.00 × 2."]}, "run_times": {"relaxation_and_ground_state": ["The learned potential PET-MAD, first guess at the structure, which DFT may not use (17 atoms): 11 s on 4 vCPUs (AMD EPYC).", "r²SCAN+U single point, 58 runs: from 34 s (34 atoms, 6 k-points, spin-polarised, light settings) to 15 min (17 atoms, 96 k-points, spin-polarised) on 16 vCPUs, summing to 2.5 h.", "r²SCAN+U search for the lowest filling of the orbitals, 2 runs (17 atoms, 8 k-points, spin-polarised, light settings): 13 to 14 min each on 4 vCPUs (Intel Xeon).", "r²SCAN+U search for the lowest filling of the orbitals (34 atoms, 4 k-points, spin-polarised, light settings): 3.9 min on 16 vCPUs (AMD EPYC).", "r²SCAN+U relaxation, 8 runs (spin-polarised): from 5.4 min (17 atoms, 18 k-points, 4 steps) to 45 min (34 atoms, 48 k-points, 2 steps) on 16 vCPUs, summing to 2.3 h.", "r²SCAN+U single point with band energies, 4 runs (34 atoms, spin-polarised): from 3.0 min (12 k-points, bands at 12 k-points) to 13 min (48 k-points, bands at 93 k-points) on 16 vCPUs (AMD EPYC), summing to 37 min.", "r²SCAN+U+SOC single point with band energies (34 atoms, 12 k-points, bands at 12 k-points): 27 min on 32 vCPUs (Intel Xeon).", "Together these used 103 vCPU-hours."]}}